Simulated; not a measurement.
{"formula": "Fe2AuAl3", "space_group": "P4/mmm", "property": "surface energy and work function", "of": {"face": "(1 0 1)", "terminations": ["Al, with AuAl at 0.85 Å beneath it as cut", "Fe, with Fe at 0.90 Å beneath it as cut"]}, "method": {"name": "r²SCAN on a slab", "program": "dft", "known_error": "In our r²SCAN tests on four faces of Fe and Ni, work functions were 0.25 to 1.0 eV too low, and Fe's mean surface energy matched measurement; other magnets' are untested."}, "notes": ["The slab was started in the crystal's magnetic order, and no other was tried at the face.", "The surface stress is rough: in our test on one face of a metal, it went from 0.8 to 1.9 N/m with the mesh and the thickness.", "The moments are sizes, for each element's outermost atoms, however deep those lie. Each is within a sphere whose radius is about 0.4 of its atom's shortest bond, so a change in that bond at the face changes the value by that alone.", "The slab's two sides differ, so its energy and stress are their means, and any pair of numbers is in the order of the terminations.", "The slab is bare and stoichiometric. A learned potential (PET-OMat) chose its cut and starting positions, from which r²SCAN relaxed it, with its middle held. A reconstruction may have been missed, and no other thickness was tried.", "The values leave out spin–orbit coupling.", "The remaining notes are on the crystal's structure and ground state.", "r²SCAN puts the magnetic metals Cr, Fe and Co too low in energy beside many of their compounds, so one that has been made can seem unstable, most of all where that element is among its competing phases.", "r²SCAN can give a metal moments that are too large, or that the real one lacks, and can choose the wrong order."], "values": {"mean_surface_energy_J_per_m2": 1.63, "work_function_eV": [3.99, 4.4], "mean_tensile_surface_stress_averaged_over_directions_N_per_m": 2.5, "outer_atoms_move_out_from_slab_middle_A": [{"Al": -0.11}, {"Fe": -0.23}], "moment_within_spheres_of_topmost_atoms_μB": [{"Fe": 1.53}, {"Fe": 2.79}], "their_moment_within_spheres_in_the_crystal_μB": [{"Fe": 1.65}, {"Fe": 1.65}]}, "structure": {"cell": {"a": 2.972, "c": 9.06}, "sites": [["Fe", "2g", 0, 0, 0.34], ["Au", "1a", 0, 0, 0], ["Al", "1d", 0.5, 0.5, 0.5], ["Al", "2h", 0.5, 0.5, 0.1982]], "relaxed_in": "r²SCAN", "starting_structure": "a calculated one from the Alexandria database", "slab": {"atoms": 48, "thickness_A": 11.3, "surface_cell": {"a": 5.94, "b": 9.99, "gamma": 72.7}}}, "ground_state": {"method": "r²SCAN", "program": "dft", "energy_above_hull_meV_per_atom": 119, "magnetic_order": "antiferromagnetic"}, "notes_on_the_results": {"notes": ["The cut breaks 28.2 Fe–Al (2.46 to 2.55 Å), 14.1 Au–Al (2.76 Å), 10.6 Al–Al (2.97 Å), 3.5 Au–Au (2.97 Å) and 3.5 Fe–Au (3.08 Å) bonds per nm², for the two new faces together.", "Another cut of this face gives 1.71 J/m², as the mean of its two sides."]}, "run_times": {"this_property": ["The learned potential PET-OMat, first guess at the structure, which DFT may not use (12 atoms): 15 s on 4 vCPUs (Intel Xeon).", "The learned potential PET-OMat, screening and relaxations of candidate slabs, 4 runs: from 50 s (at most 96 atoms, 1 face) to 3.1 min (at most 96 atoms, 12 faces) on 16 vCPUs, summing to 6.2 min.", "r²SCAN relaxation in a fixed cell, 6 runs (spin-polarised, cell with vacuum): from 33 s (24 atoms, 81 k-points, 4 steps) to 15 min (96 atoms, 14 k-points, 9 steps) on 16 vCPUs (Intel Xeon), summing to 36 min.", "r²SCAN single point, 11 runs (spin-polarised): from 23 s (12 atoms, 1,352 k-points) to 8.7 min (96 atoms, 30 k-points, cell with vacuum) on 16 vCPUs (Intel Xeon), summing to 32 min.", "Together these used 20 vCPU-hours.", "These runs were for 6 cuts of its faces together."]}}